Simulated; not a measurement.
{"formula": "Y2SiO4(CO3)", "space_group": "P-1", "property": "thermal expansion", "method": {"name": "the quasi-harmonic approximation to first order (Grüneisen's relation), by finite displacements in r²SCAN", "program": "The DFT code for the forces and stresses, with our own scripts for the phonons and their sums", "known_error": "In our test of r²SCAN on 31 insulators without moments, mostly simple and all bonded in three dimensions, the mean coefficient near 300 K was typically 9% from the measured one, and nine in ten were within 20%, while the seven whose axes were compared, all uniaxial, were typically 1 × 10⁻⁶/K off along an axis and 4 at worst, which a crystal that expands more may exceed."}, "notes": ["The phonons are frozen waves at 4 special wavevectors, in supercells of up to 44 atoms, with the crystal pulled and pushed by up to 0.8%.", "The modes and the stiffness are kept as at 0 K, so above 300 K a real crystal's coefficient usually rises further than these do.", "The full quasi-harmonic approximation, which lets the crystal soften as it swells and here, as a simplification, takes each frequency as a straight line in the strain, tends to overshoot in insulators.", "The listed modes are at the volume of 0 K, and their Grüneisen parameters are for pressure from all sides. A single mode's is less sure than a group's, above all at a low frequency.", "Left out are defects, melting and other changes of phase, and any anharmonicity beyond the modes' shift with strain.", "A mean coefficient is over the directions, and at one temperature unless a range is named. The bulk moduli are Reuss's bound. Those at 0 and 300 K are the static lattice's at those temperatures' volumes, so they have only the softening that comes from swelling. The modes are grouped by frequency, and their Grüneisen parameters are weighted by heat capacity. Those, the thermal pressures and any compliances are at the volume of 0 K with zero-point motion, and the mean coefficient is the thermal pressure over three times the modulus there.", "Wavevectors q are in the reciprocal axes of the conventional cell.", "The remaining notes are on the crystal's structure and ground state.", "The gap in r²SCAN is typically 20 to 30% too narrow, by our tests."], "values": {"mean_linear_expansion_at_300_K_1e-6_per_K": 6.8, "expansion_by_axis_at_300_K_1e-6_per_K": {"a": 7.4, "b": 4.6, "c": 9.3}, "principal_expansions_at_300_K_1e-6_per_K": [4.0, 7.1, 9.4], "mean_linear_expansion_by_temperature_1e-6_per_K": {"100 K": 2.9, "200 K": 5.6, "300 K": 6.8, "400 K": 7.5, "500 K": 7.9, "700 K": 8.4, "1000 K": 8.7, "1300 K": 8.8}, "mean_linear_expansion_from_300_to_1000_K_1e-6_per_K": 8.1, "fully_quasi_harmonic_expansion_at_300_K_1e-6_per_K": 7.0, "mean_gruneisen_parameter_at_300_K": 1.16, "mean_frequency_by_third_of_the_modes_cm-1": {"lowest": 176, "middle": 370, "highest": 951}, "gruneisen_parameter_by_third_of_the_modes": {"lowest": 1.3, "middle": 1.2, "highest": 0.5}, "part_of_mean_expansion_by_third_of_the_modes_1e-6_per_K": {"lowest": 3.6, "middle": 2.8, "highest": 0.4}, "thermal_pressure_at_300_K_MPa_per_K": 2.8, "zero_point_swelling_percent_of_volume": 0.74, "volume_at_300_K_Å3_per_atom": 11.54, "density_at_300_K_g_per_cm3": 4.32, "static_bulk_modulus_GPa": 138, "bulk_modulus_at_0_K_GPa": 135, "bulk_modulus_at_300_K_GPa": 133, "heat_capacity_at_constant_pressure_at_300_K_J_per_K_mol_atoms": 16.5, "specific_heat_at_300_K_J_per_g_K": 0.552, "calculated_wavevectors": [{"at": "q = (0, 0, 1/2)", "percent_of_zone": 25.0, "modes_as_cm-1_and_gruneisen_parameter": [[56, 0.4], [85, -1.0], [92, 1.3], [103, 1.9], [114, 0.3], [126, 0.8], [149, 0.6], [157, 0.7], [163, 1.4], [166, 1.6], [169, 2.2], [179, 1.53], [187, 1.65], [189, 1.08], [208, 0.87], [211, 1.39], [218, 1.69], [219, 1.97], [230, 2.07], [239, 2.07], [241, 1.67], [250, 1.26], [262, 1.41], [263, 1.74], [272, 1.8], [280, 0.83], [292, 1.11], [292, 1.07], [308, 1.31], [313, 1.43], [314, 1.72], [329, 1.53], [334, 1.72], [340, 1.76], [355, 1.77], [356, 1.71], [416, 1.04], [429, 0.48], [432, 0.91], [454, 0.75], [520, 0.67], [520, 0.57], [537, 0.39], [545, 0.44], [560, 0.49], [562, 0.49], [688, 0.39], [693, 0.37], [724, 0.39], [724, 0.36], [829, 0.69], [835, 0.91], [844, 0.0], [860, 0.21], [873, 0.79], [881, 0.81], [925, 0.9], [929, 0.83], [962, 0.87], [996, 0.77], [1107, 0.42], [1108, 0.43], [1417, 0.45], [1426, 0.51], [1480, 0.42], [1482, 0.47]]}, {"at": "q = (0, 1/2, 1/2)", "percent_of_zone": 25.0, "modes_as_cm-1_and_gruneisen_parameter": [[95, 1.1], [98, 0.1], [117, 0.8], [118, 1.3], [126, 1.6], [144, 0.8], [148, 0.5], [151, 1.5], [165, 1.6], [173, 1.08], [175, 1.57], [181, 1.14], [198, 2.01], [199, 1.74], [210, 2.15], [211, 1.67], [217, 0.93], [224, 2.6], [226, 1.77], [247, 1.23], [247, 1.37], [254, 0.91], [255, 1.68], [274, 0.93], [277, 1.61], [283, 1.92], [284, 1.28], [296, 1.23], [297, 1.51], [308, 1.28], [322, 1.44], [326, 1.38], [336, 1.17], [339, 1.82], [364, 1.6], [370, 1.5], [400, 1.14], [410, 1.11], [439, 0.47], [447, 0.77], [494, 0.38], [531, 0.55], [542, 0.39], [545, 0.55], [549, 0.44], [572, 0.72], [687, 0.38], [691, 0.36], [723, 0.39], [724, 0.36], [826, 0.95], [833, 0.8], [844, 0.0], [854, 0.12], [876, 0.77], [878, 0.75], [924, 0.84], [931, 0.88], [943, 0.84], [1017, 0.78], [1108, 0.42], [1109, 0.43], [1424, 0.52], [1440, 0.46], [1463, 0.45], [1501, 0.42]]}, {"at": "q = (1/2, 0, 1/2)", "percent_of_zone": 25.0, "modes_as_cm-1_and_gruneisen_parameter": [[77, 0.3], [91, 0.6], [107, 1.3], [109, 0.1], [121, 1.8], [122, 1.2], [140, 0.6], [141, 2.1], [166, 1.4], [171, 1.7], [180, 0.68], [189, 0.6], [195, 1.64], [201, 1.66], [214, 1.29], [218, 2.06], [220, 2.22], [223, 1.61], [228, 1.21], [240, 1.69], [242, 1.75], [262, 1.18], [265, 1.19], [265, 1.96], [276, 1.68], [277, 1.76], [290, 1.74], [292, 0.86], [296, 0.99], [319, 1.37], [322, 1.58], [325, 0.97], [332, 1.39], [349, 1.71], [353, 1.53], [359, 1.82], [411, 1.01], [417, 0.6], [435, 0.65], [441, 1.07], [502, 0.58], [519, 0.32], [530, 0.47], [545, 0.53], [562, 0.48], [583, 0.58], [686, 0.37], [691, 0.37], [723, 0.38], [724, 0.37], [821, 0.92], [835, 0.69], [848, 0.09], [851, 0.15], [876, 0.72], [891, 0.84], [924, 0.84], [939, 0.84], [966, 0.9], [975, 0.75], [1107, 0.43], [1109, 0.43], [1402, 0.49], [1428, 0.47], [1489, 0.45], [1501, 0.4]]}, {"at": "q = (1/2, 1/2, 1/2)", "percent_of_zone": 25.0, "modes_as_cm-1_and_gruneisen_parameter": [[103, 0.8], [107, -0.5], [119, 1.1], [129, 1.3], [130, 1.1], [135, 1.4], [141, 1.9], [158, 1.8], [172, 1.12], [174, 1.91], [181, 1.42], [182, 1.39], [200, 1.19], [200, 0.59], [208, 2.24], [214, 2.28], [220, 1.62], [227, 1.3], [232, 1.22], [236, 1.31], [246, 1.43], [261, 1.53], [264, 2.06], [272, 1.04], [281, 1.06], [285, 1.43], [289, 2.19], [295, 1.54], [302, 1.23], [319, 1.35], [321, 1.03], [329, 1.41], [334, 1.11], [345, 1.68], [364, 1.45], [375, 1.4], [398, 1.16], [415, 1.03], [416, 0.63], [432, 0.6], [509, 0.35], [522, 0.27], [530, 0.67], [546, 0.45], [549, 0.73], [587, 0.6], [685, 0.37], [693, 0.35], [722, 0.37], [723, 0.36], [820, 1.01], [834, 0.65], [847, -0.05], [850, 0.26], [876, 0.72], [890, 0.76], [916, 0.89], [946, 0.78], [947, 0.78], [982, 0.9], [1107, 0.42], [1109, 0.42], [1407, 0.51], [1445, 0.49], [1493, 0.39], [1497, 0.44]]}]}, "measured": ["Measured: density 4.47 g/cm³ (iimoriite-(Y), measured specific gravity, natural mineral).", "Measured: volume 11.40 Å³/atom (diffraction).", "Measured: volume 11.28 Å³/atom (diffraction)."], "structure": {"cell": {"a": 6.464, "b": 6.579, "c": 6.654, "alpha": 95.62, "beta": 116.35, "gamma": 92.57}, "sites": [["Y", "2i", 0.2437, 0.3317, 0.3113], ["Y", "2i", 0.2489, 0.0858, 0.7983], ["Si", "2i", 0.2365, 0.842, 0.2587], ["C", "2i", 0.3054, 0.5891, 0.7666], ["O", "2i", 0.0204, 0.2483, 0.9377], ["O", "2i", 0.1567, 0.7159, 0.75], ["O", "2i", 0.1679, 0.0161, 0.4114], ["O", "2i", 0.2348, 0.4031, 0.6653], ["O", "2i", 0.3727, 0.6679, 0.4072], ["O", "2i", 0.3862, 0.9667, 0.1591], ["O", "2i", 0.4774, 0.3538, 0.122]], "relaxed_in": "r²SCAN", "starting_structure": "a measured one from the Crystallography Open Database"}, "ground_state": {"method": "r²SCAN", "program": "dft", "energy_above_hull_meV_per_atom": 0, "magnetic_order": "none"}, "notes_on_the_results": {"notes": ["As a check, a set that samples the zone more coarsely (one special wavevector, in a supercell of 44 atoms) gives a mean coefficient of 6.9 × 10⁻⁶/K and a mean Grüneisen parameter of 1.18, both at 300 K. In one direction the two sets' coefficients differ by up to 1.3 × 10⁻⁶/K. Both sets were chosen by the learned potentials PET-OMAD and PET-MAD, which give 7.4 and 8.0 × 10⁻⁶/K for the mean coefficient at 300 K, on structures that the potentials relaxed and DFT didn't.", "In the coarser set of wavevectors, the Grüneisen parameters of the groups of modes differ by up to 0.03, and their mean frequencies by up to 3%.", "Modes with a negative Grüneisen parameter cancel under 1% of what the rest adds to the mean coefficient. In the coarser set that share is 1%.", "In so low a symmetry the expansion's principal directions needn't be the cell's axes. That of the lowest coefficient lies at 65° to a, 25° to b and 87° to c, and that of the highest at 52° to a, 82° to b and 12° to c. At the rate that holds at 300 K, α changes by +0.02°, β changes by +0.12° and γ changes by −0.16° for each 1000 K.", "In DFT the crystal has no imaginary mode at the wavevectors that were calculated for these numbers, near the volume that zero-point motion gives it. It is stable throughout the zone in the learned potentials PET-OMAD, PET-MAD and PET-OMat, on structures that the potentials relaxed and DFT didn't.", "A separate calculation of its harmonic spectrum, by frozen waves, found no imaginary mode at its own wavevectors."]}, "run_times": {"this_property": ["The learned potential PET-OMAD, relaxation, and quasi-harmonic phonons in supercells (22-atom unit cell): 5.5 min on 16 vCPUs (AMD EPYC).", "The learned potential PET-MAD, relaxation, and quasi-harmonic phonons in supercells (22-atom unit cell): 5.1 min on 16 vCPUs (AMD EPYC).", "The learned potential PET-OMat, relaxation, and quasi-harmonic phonons in supercells (22-atom unit cell): 4.8 min on 16 vCPUs (AMD EPYC).", "r²SCAN single point, 1708 runs: from 4 s (22 atoms, 120 k-points) to 55 s (44 atoms, 24 k-points, 570 eV cutoff) on 16 vCPUs, summing to 8.7 h.", "Together these used 144 vCPU-hours."]}}